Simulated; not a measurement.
{"formula": "RbLiPbS2", "space_group": "C2/m", "property": "refractive index and optical absorption", "method": {"name": "r²SCAN+rVV10 by independent particles, moved to HSE06's gap, without excitons, local fields, phonons or spin–orbit coupling", "program": "dft", "known_error": "In our tests on 54 crystals with direct gaps over 1.2 eV, it missed the refractive index measured below the gap by 3% on average, while Abbe numbers were about a quarter too high, and absorption near the edge was often only half the measured."}, "notes": ["Local fields would lower the index and the absorption most for light polarised perpendicular to its layers. In our tests on four layered semiconductors, that index less the one within the layers was 0.2 to 0.6 too high, so a large birefringence may be half the real one, and a small one many times too small or of the wrong sign. If p, d or f levels of Pb form a band edge, spin–orbit coupling mixes them, which can shrink the spread between polarisations.", "The onsets share the error of HSE06's gap. In our tests on 150 semiconductors to which it gave 1 to 4 eV, HSE06 missed the measured gap by 0.3 eV on average, and was up to about 1 eV too narrow in ionic ones.", "Coordinates of k are in the reciprocal axes of the conventional cell.", "The remaining notes are on the crystal's structure and ground state.", "The gap in r²SCAN+rVV10 is typically 20 to 30% too narrow, by our tests.", "With spin–orbit coupling a gap in r²SCAN+rVV10 is usually too narrow, so it needn't be nearer the real one than the gap without."], "caution": "Some of these results are doubtful; see the notes after them.", "values": {"refractive_index_at_long_wavelengths": 2.2, "electronic_permittivity": 4.85, "refractive_index_at_589_nm": 2.35, "refractive_index_at_589_nm_by_polarisation": {"at 42° from c": 2.3, "along b": 2.37, "at 39° from a": 2.39}, "birefringence_at_long_wavelengths": 0.049, "birefringence_at_589_nm": 0.083, "abbe_number": null, "onset_of_direct_absorption_at_1_per_μm_eV": 2.63, "onset_above_band_gap_eV": 0.12, "onset_of_direct_absorption_at_10_per_μm_eV": 3.46, "direct_absorption_at_589_nm_per_μm": 0, "efficiency_of_an_ideal_solar_cell_0.5_μm_thick_by_direct_absorption_percent": 9.2}, "structure": {"cell": {"a": 14.896, "b": 4.204, "c": 9.006, "beta": 86.95}, "sites": [["Rb", "4i", 0.1754, 0, 0.1913], ["Li", "4i", 0.195, 0, 0.5703], ["Pb", "4i", 0.4504, 0, 0.266], ["S", "4i", 0.1486, 0, 0.8346], ["S", "4i", 0.3602, 0, 0.5239]], "relaxed_in": "r²SCAN+rVV10", "starting_structure": "a calculated one from the Alexandria database"}, "ground_state": {"method": "r²SCAN+rVV10", "program": "dft", "energy_above_hull_meV_per_atom": 21, "magnetic_order": "none"}, "notes_on_the_results": {"notes": ["Every transition is moved up by 0.40 eV, which makes the least direct gap 2.55 eV, as in HSE06. The band gap in HSE06 is 2.51 eV, and without phonons nothing is absorbed between the two.", "The transition across r²SCAN+rVV10's least direct gap, at the zone-boundary point k = (1, 0, 0), is allowed: its Kane energy 2|p|²/m is 1.22 eV, as a mean over polarisations.", "Some polarisation reaches 1 per μm at 2.56 eV, and at 3.15 eV all of them do, a spread of 0.58 eV. The first polarisation lies at 11° from a and the last at 30° from c, 74° apart.", "Up to 10 eV, the mean ε₂, smoothed by 0.1 eV, has a peak of 9.4 at 5.4 eV.", "The mean index rises by 0.1679 from 656 to 486 nm, for an Abbe number of 8.1, which doesn't count, since the crystal absorbs at or near those wavelengths.", "Sunlight (AM1.5G) offers 6.0 mA/cm² above the band gap of 2.51 eV, of which a film 500 nm thick on a mirror, with no reflection at its front, absorbs 4.5. With only the radiative loss of a perfect absorber with that gap, a film's efficiency would be 9.2%.", "Spin–orbit coupling, which is left out, narrows the least direct gap by 0.15 eV, and may move the onsets by as much."]}, "run_times": {"this_property": ["HSE06 single point with band energies (10 atoms, 48 k-points, bands at 4 k-points): 15 s on 16 vCPUs (AMD EPYC).", "r²SCAN+rVV10 single point with independent-particle optics (10 atoms, 60 k-points, 89 bands, k·p interpolation between the k-points): 51 s on 4 vCPUs (Intel Xeon).", "r²SCAN+rVV10 single point with independent-particle optics (10 atoms, 60 k-points, 1 k-point for the optics, 19 empty bands): 33 s on 4 vCPUs (Intel Xeon).", "Together these used 9.6 vCPU-minutes."]}}